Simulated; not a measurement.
{"formula": "Rb2WBr2Cl4", "space_group": "I4/mmm", "property": "Bader charges", "method": {"name": "r²SCAN+U+rVV10 (U = 3 eV on W), with Bader's analysis of the density", "program": "our DFT code", "known_error": "In our tests on over 100 crystals, our DFT code's and VASP's mean charges of an element differed by 0.01 e in the median, and by about 0.3 e at most, in perchlorates, where our DFT code's match a calculation with all the electrons."}, "notes": ["A Bader charge is not an oxidation state: in a salt it's usually smaller, and in an alloy it also counts how the atoms share the space.", "Our own script averages the atoms' charges, and gives any maximum of the density on a bond between two like atoms of a non-metal or metalloid to those atoms.", "The values leave out spin–orbit coupling.", "The remaining notes are on the crystal's structure and ground state.", "The magnetic orders were compared without spin–orbit coupling, which is strong on W, and can change which is lowest.", "r²SCAN+U+rVV10 can choose the wrong magnetic order, or give one to a crystal that really has none."], "caution": "The crystal's structure or ground state is in some doubt; see the notes after the results.", "values": {"mean_charges_e": {"Rb": 0.87, "W": 2.04, "Br": -0.61, "Cl": -0.64}, "mean_basin_volumes_Å3": {"Rb": 27.6, "W": 13.3, "Br": 35.2, "Cl": 30.4}}, "structure": {"cell": {"a": 7.047, "c": 10.506}, "sites": [["Rb", "4d", 0, 0.5, 0.25], ["W", "2a", 0, 0, 0], ["Br", "4e", 0, 0, 0.2462], ["Cl", "8h", 0.2389, 0.2389, 0]], "relaxed_in": "r²SCAN+U+rVV10 (U = 3 eV on W)", "starting_structure": "a calculated one from the Alexandria database"}, "ground_state": {"method": "r²SCAN+U+rVV10", "program": "our DFT code", "energy_above_hull_meV_per_atom": 0, "magnetic_order": "antiferromagnetic"}, "notes_on_the_results": {"notes": ["The remaining notes are on the crystal's structure and ground state.", "The gap in r²SCAN+U+rVV10 may be too narrow, but a U on Mo or W can also open a gap in a crystal that is really a metal."]}, "run_times": {"this_property": ["Our DFT code, r²SCAN+U+rVV10 single point with Bader charges (18 atoms, 72 k-points, spin-polarised): 32 s on 16 vCPUs (Intel Xeon)."]}}